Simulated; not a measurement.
{"formula": "Li3Tb2SbS6", "space_group": "C2/m", "property": "refractive index and optical absorption", "method": {"name": "r²SCAN by independent particles, moved to HSE06's gap, without excitons, local fields, phonons or spin–orbit coupling", "program": "our DFT code", "known_error": "We have no test with 4f electrons held in the core, and in our tests on 54 other crystals with direct gaps over 1.2 eV, it missed the refractive index measured below the gap by 3% on average."}, "notes": ["If p, d or f levels of Sb form a band edge, spin–orbit coupling mixes them, which can brighten a weak or forbidden transition, though not one that parity forbids, and can shrink the spread between polarisations. The 4f electrons of Tb are held in the core, so every transition from or to them is missing, and the real crystal can absorb light below these onsets.", "The onsets share the error of HSE06's gap. In our tests on six semiconductors with 4f electrons in the core, HSE06's gap was narrower than the measured one, mostly an edge of absorption, by 0.35 eV on average and by up to 0.6.", "Coordinates of k are in the reciprocal axes of the conventional cell.", "The remaining notes are on the crystal's structure and ground state.", "Tb is calculated as trivalent, with its 4f electrons held in the core, so their moment and levels are left out. Its PAW file is pslibrary's, regenerated with an added f projector that was set by agreement with VASP.", "The gap in r²SCAN is usually too narrow, but the 4f levels that are left out, above all Pr's and Tb's, can really lie inside a wide gap, and make the real one narrower still.", "The ground state's values with spin–orbit coupling are our DFT code's without it, plus the changes that VASP finds in r²SCAN, since our DFT code can't add it with our PAW files that hold 4f electrons in the core."], "values": {"refractive_index_at_long_wavelengths": 2.62, "electronic_permittivity": 6.87, "refractive_index_at_589_nm": 2.85, "refractive_index_at_589_nm_by_polarisation": {"perpendicular to the ab plane": 2.69, "along b": 2.92, "along a": 2.92}, "birefringence_at_long_wavelengths": 0.162, "birefringence_at_589_nm": 0.225, "abbe_number": 8.6, "onset_of_direct_absorption_at_1_per_μm_eV": 3.13, "onset_above_band_gap_eV": 0.56, "onset_of_direct_absorption_at_10_per_μm_eV": 3.26, "direct_absorption_at_589_nm_per_μm": 0, "efficiency_of_an_ideal_solar_cell_0.5_μm_thick_by_direct_absorption_percent": 3.1}, "structure": {"cell": {"a": 6.789, "b": 11.772, "c": 6.573, "beta": 110.03}, "sites": [["Li", "2a", 0, 0, 0], ["Li", "4g", 0, 0.3424, 0], ["Tb", "4h", 0, 0.1674, 0.5], ["Sb", "2d", 0, 0.5, 0.5], ["S", "4i", 0.2503, 0, 0.7508], ["S", "8j", 0.2504, 0.1661, 0.2486]], "relaxed_in": "r²SCAN", "starting_structure": "a calculated one from the Alexandria database"}, "ground_state": {"method": "r²SCAN", "program": "our DFT code", "energy_above_hull_meV_per_atom": 17, "magnetic_order_without_4f_moments": "none"}, "notes_on_the_results": {"notes": ["Every transition is moved up by 0.43 eV, which makes the least direct gap 2.97 eV, as in HSE06. The band gap in HSE06 is 2.57 eV, and without phonons nothing is absorbed between the two.", "The transition across r²SCAN's least direct gap, at the zone-boundary point k = (0, 1, 0), is forbidden or nearly so: its Kane energy 2|p|²/m is under 0.01 eV. The first transition at that point whose mean Kane energy is 1 eV or more lies 0.42 eV higher.", "Some polarisation reaches 1 per μm at 3.03 eV, and at 3.23 eV all of them do, a spread of 0.21 eV. The first polarisation lies along b and the last nearly perpendicular to the ab plane, 90° apart.", "Up to 10 eV, the mean ε₂, smoothed by 0.1 eV, has peaks of 12 at 3.7 eV, 14 at 5.0 eV and 8.0 at 7.1 eV.", "Sunlight (AM1.5G) offers 5.4 mA/cm² above the band gap of 2.57 eV, of which a film 500 nm thick on a mirror, with no reflection at its front, absorbs 1.5 by direct transitions. With only the radiative loss of a perfect absorber with that gap, a film's efficiency would be 3.1%. With so indirect a gap a real film also absorbs with a phonon's help, as silicon does, and could be far more efficient."]}, "run_times": {"this_property": ["Our DFT code, HSE06 single point with band energies (12 atoms, 36 k-points, bands at 4 k-points): 94 s on 16 vCPUs (Intel Xeon).", "Our DFT code, r²SCAN single point with independent-particle optics (12 atoms, 80 k-points, 99 bands, k·p interpolation between the k-points): 90 s on 4 vCPUs (Intel Xeon).", "Our DFT code, r²SCAN single point with independent-particle optics (12 atoms, 80 k-points, 1 k-point for the optics, 33 empty bands): 25 s on 4 vCPUs (Intel Xeon).", "Together these used 33 vCPU-minutes."]}}